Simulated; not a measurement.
{"formula": "Fe3NbV2(PO4)6", "space_group": "R3", "property": "effective masses", "method": {"name": "r²SCAN+U without spin–orbit coupling or phonons, as the bare bands' conductivity masses, averaged over each edge's carriers at 300 K", "program": "The DFT code and BoltzTraP2 26.3.1"}, "notes": ["A carrier's mass is the harmonic mean over directions.", "The distance to the next band is the least at one k-point, among the states within 0.1 eV of the edge.", "A density-of-states mass is that of one band with both spins which would hold as many carriers.", "The moments are held in their order, which a real crystal may have lost at 300 K. Another order, even of nearly the same energy, can halve or double a heavy mass.", "Values are capped at 50 mₑ. A heavier mass is only rough, and the interpolation's noise can make it far too light.", "These masses can depend strongly on the U, and with the same U two codes differed by a quarter in one of our tests. Real carriers in such a crystal may hop as small polarons, which are left out.", "Coordinates of k are in the reciprocal axes of the conventional cell.", "The remaining notes are on the crystal's structure and ground state.", "In our tests on oxides, the gap in r²SCAN with a U missed measured ones by 0.5 eV on average, and was about as often too wide as too narrow.", "r²SCAN+U can choose the wrong magnetic order, or give one to a crystal that really has none."], "caution": "Some of these results are doubtful; see the notes after them.", "values": {"electron_mass_mₑ": 9.2, "electron_masses_by_direction_mₑ": {"in the ab plane": 18, "along c": 4.6}, "electron_density_of_states_mass_mₑ": 4.2, "effective_density_of_conduction_states_at_300_K_per_cm3": 2.2e+20, "conduction_bottom_at": "Γ", "distance_to_the_next_conduction_band_of_its_spin_eV": 0.06, "distance_to_the_conduction_bottom_of_the_other_spin_eV": 0.22, "hole_mass_mₑ": "over 50", "hole_masses_by_direction_mₑ": {"in the ab plane": "over 50", "along c": "over 50"}, "hole_density_of_states_mass_mₑ": 20, "effective_density_of_valence_states_at_300_K_per_cm3": 2.3e+21, "valence_top_at": "zone-boundary point k = (0, 0.5, 1)", "distance_to_the_next_valence_band_of_its_spin_eV": 0.0, "distance_to_the_valence_top_of_the_other_spin_eV": 0.32}, "structure": {"cell": {"a": 8.615, "c": 20.701}, "sites": [["Fe", "3a", 0, 0, 0], ["Fe", "3a", 0, 0, 0.2115], ["Fe", "3a", 0, 0, 0.4976], ["Nb", "3a", 0, 0, 0.7111], ["V", "3a", 0, 0, 0.3555], ["V", "3a", 0, 0, 0.8568], ["P", "9b", -0.0002, 0.2982, 0.6019], ["P", "9b", 0.0039, 0.7107, 0.1051], ["O", "9b", 0.0114, 0.1944, 0.6626], ["O", "9b", 0.0113, 0.8305, 0.7774], ["O", "9b", 0.0219, 0.1866, 0.2808], ["O", "9b", 0.1359, 0.6664, 0.8332], ["O", "9b", 0.1393, 0.4662, 0.2095], ["O", "9b", 0.1447, 0.6795, 0.7111], ["O", "9b", 0.1659, 0.4854, 0.5973], ["O", "9b", 0.1685, 0.6872, 0.0968]], "relaxed_in": "r²SCAN+U (U = 2.5 eV on Fe and 1 eV on V)", "starting_structure": "a calculated one from the Alexandria database"}, "ground_state": {"method": "r²SCAN+U", "program": "dft", "energy_above_hull_meV_per_atom": 59, "magnetic_order": "ferrimagnetic"}, "notes_on_the_results": {"notes": ["Holes, whose edge lies at the zone-boundary point k = (0, 0.5, 1): 280 mₑ in the ab plane and 120 along c, with a harmonic mean of 190. Their density-of-states mass, that of one band with both spins which would hold as many carriers as all their valleys do, is 20.4 mₑ. At the edge's own wavevector, the next band of its spin lies 0.04 eV lower. Among the states within 0.1 eV of the edge, that vertical distance falls to zero. The other spin's edge lies about 0.32 eV lower.", "The gap of these bands, 0.80 eV, is well under HSE06's, 1.60, but HSE06 can overstate the gaps of such compounds, so either may be the nearer.", "A check of the slopes at some points suggests that the interpolation makes the holes about 9% too heavy."], "on_the_method": {"known_error": "We have no test on magnets or on bands as narrow as its electrons' and holes', whose masses depend strongly on the functional and the U, and whose real carriers often hop as small polarons."}}, "run_times": {"this_property": ["r²SCAN+U single point with band energies, 4 runs (36 atoms, 128 k-points, spin-polarised): from 70 s (bands at 23 k-points) to 6.7 min (bands at 320 k-points) on 16 vCPUs (AMD EPYC), summing to 16 min.", "BoltzTraP2, band interpolation and Boltzmann transport (36 atoms, 16 bands, 96 irreducible k-points): 7 s on 4 vCPUs (AMD EPYC).", "Together these used 4.3 vCPU-hours."]}}